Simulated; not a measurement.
{"formula": "HoVO4", "space_group": "I4_1/amd", "property": "the elastic constants, and the bulk, shear and Young's moduli, in a hybrid", "method": {"name": "small strains in a hybrid, starting from the crystal as relaxed in r²SCAN0", "program": "dft", "run_in": "r²SCAN0", "as_run": ["The DFT code strained the relaxed crystal in r²SCAN0. Its stresses are corrected for a coarse k-mesh by runs of r²SCAN."], "in_general": "The crystal is strained slightly along each independent direction, in the hybrid that relaxed it and its own magnetic order. Each cell's atoms are relaxed on a coarse k-mesh, and r²SCAN's change of stress on a fine one corrects for that, except in a magnetic or correlated insulator, or where a strain nearly closes r²SCAN's gap. The moduli are Hill's means at 0 K. The DFT code relaxes the crystal and each strained cell's atoms, and gives the stresses. Our own scripts combine them and fit the constants.", "caveats": ["Our PAW files hold the 4f electrons of Ho in the core, as those of a trivalent ion, so its 4f moments and levels are left out unless a method treats that shell by name."]}, "notes": ["The DFT code strained the relaxed crystal in r²SCAN0. Its stresses are corrected for a coarse k-mesh by runs of r²SCAN."], "caution": "Some of these results are doubtful; see the notes after them.", "values": {"bulk_modulus_in_GPa": 155, "shear_modulus_in_GPa": 59, "Young's_modulus_in_GPa": 158}, "structure": {"origin_choice": 2, "cell": {"a": 7.05, "c": 6.22}, "sites": [["Ho", "4a", 0, 0.75, 0.125], ["V", "4b", 0, 0.25, 0.375], ["O", "16h", 0, 0.0662, 0.2012]], "relaxed_in": "r²SCAN0", "starting_structure": "a measured one from the Crystallography Open Database"}, "notes_on_the_results": {"notes": ["Elastic constants in GPa (atoms relaxed under strains of about 1%, x along a and y in the plane of a and b): C₁₁ = 282, C₁₂ = 53.7, C₁₃ = 96.1, C₃₃ = 355, C₄₄ = 54.7, C₆₆ = 20.3.", "A polycrystal, by Hill's mean: bulk modulus 155 GPa, shear modulus 59.5 GPa, Young's modulus 158 GPa, Poisson's ratio 0.33. The crystal is so anisotropic that the mean is only a rough guide, since Reuss's and Voigt's bounds put the shear modulus between 48.1 and 70.8 GPa.", "Held at r²SCAN0's lattice and not its own, and with its atoms relaxed, r²SCAN gives a bulk modulus of 160 GPa and a shear modulus of 56.9 GPa."]}, "run_times": {"this_calculation": ["r²SCAN relaxation in a fixed cell for the elastic constants, 3 runs (12 atoms, 5×5×5 k-mesh, 4 steps): 19 to 26 s each on 4 vCPUs, summing to 67 s.", "r²SCAN relaxation in a fixed cell for the elastic constants, 2 runs (12 atoms, 5×5×5 k-mesh): 8 s (5 steps) and 9 s (6 steps) on 16 vCPUs (AMD EPYC).", "r²SCAN0 relaxation in a fixed cell for the elastic constants, 4 runs (12 atoms, 3×3×3 k-mesh): from 46 s to 86 s (both of those: 3 steps) on 16 vCPUs (AMD EPYC), summing to 4.8 min.", "r²SCAN single point for the elastic constants, 8 runs (12 atoms): from 4 s (3×3×3 k-mesh) to 6 s (5×5×5 k-mesh) on 4 vCPUs (AMD EPYC), summing to 38 s.", "Together these used 88 vCPU-minutes."]}}